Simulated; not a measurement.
{"formula": "Ni2IrPd", "space_group": "Pmmm", "property": "plasma frequency and Fermi velocity", "method": {"name": "r²SCAN", "program": "The DFT code and BoltzTraP2 26.3.1", "known_error": "In our tests on 28 metals, its plasma frequencies missed the measured ones by 13% in the median and were mostly too high, most of all in the magnets Fe and FeSn, at 1.7 and 2.6 times the measured."}, "notes": ["BoltzTraP2 interpolated the bands from 2197 irreducible k-points. The sums over the Fermi surface are at 300 K, without spin–orbit coupling. The plasma frequency is Drude's, unscreened. All electrons are taken to have one mean free path λ, which isn't calculated. Correlations that make electrons heavier are left out.", "These are the figures of the magnetic order that is given, and can change much with that order.", "The remaining notes are on the crystal's structure and ground state.", "r²SCAN can give a metal moments that are too large, or that the real one lacks, and can choose the wrong order."], "values": {"plasma_frequency_eV": 3.97, "rms_fermi_velocity_1e5_m_per_s": 2.88, "resistivity_times_mean_free_path_1e-16_ohm_m2": 9.98, "lowest_plasma_frequency_eV": 2.96, "highest_plasma_frequency_eV": 4.71, "resistivity_times_mean_free_path_along_best_axis_1e-16_ohm_m2": 7.71, "resistivity_times_mean_free_path_along_worst_axis_1e-16_ohm_m2": 14.4}, "structure": {"cell": {"a": 2.668, "b": 3.525, "c": 5.39}, "sites": [["Ni", "2q", 0, 0, 0.2373], ["Ir", "1f", 0.5, 0.5, 0], ["Pd", "1h", 0.5, 0.5, 0.5]], "relaxed_in": "r²SCAN", "starting_structure": "a calculated one from the Alexandria database"}, "ground_state": {"method": "r²SCAN", "program": "dft", "energy_above_hull_meV_per_atom": 72, "magnetic_order": "antiferromagnetic"}, "notes_on_the_results": {"notes": ["The plasma frequency is 4.71 eV along c, 4.04 along a and 2.96 along b, with a root mean square of 3.97. On their own k-mesh, these sums have 0.92 states per eV and atom at the Fermi level.", "The resistivity times λ is 7.71 × 10⁻¹⁶ Ω m² along c, 9.85 along a and 14.4 along b, with a harmonic mean of 9.98."]}, "run_times": {"this_property": ["r²SCAN single point with band energies, 12 runs (8 atoms, 2,160 k-points, spin-polarised): from 23 s to 91 s (both of those: bands at 320 k-points) on 16 vCPUs, summing to 12 min.", "BoltzTraP2, band interpolation and Boltzmann transport, 4 runs (8 atoms, 18 bands): from 7 s (340 irreducible k-points) to 32 s (2,197 irreducible k-points) on 4 vCPUs (AMD EPYC), summing to 56 s.", "Together these used 3.2 vCPU-hours."]}}